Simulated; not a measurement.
{"reaction": "Si3H8 + HF → SiH2(SiH3)F + SiH4", "what": "Exchange of SiH3 in trisilane with HF, in the gas", "ligands": {"SiH3": "silyl"}, "about": "Each species is calculated as one uncharged molecule in vacuum, in its lowest form found, whatever its form in a real solid, liquid or vapour. Molecules are chosen to fill series, and some have never been made.", "series": ["Exchange of X in SiH2X2 with HF, in the gas", "Exchange of SiH3 in SiH2(SiH3)2 with a co-reactant, in the gas"], "method": {"program": "The DFT code, in Gaussian basis sets, with all electrons and scalar relativity (X2C).", "structures": "Shapes, conformers and spins were searched with the learned potential OrbMol-v2. The lowest few of each spin were then relaxed in PBE0-D3(BJ), which also gave the harmonic vibrations. That used x2c-TZVPPall on C and H, and the energies' basis on other atoms.", "energies": "Single points on those structures, each with a search for lower electronic states, in x2c-TZVPPall (quadruple zeta from K on) with added diffuse functions, and with no counterpoise correction. Open shells are unrestricted, and so is a singlet where that lowers it. Each species has the spin that is lowest in ωB97M-V, which is the main method. ωB97M(2) is a double hybrid.", "CCSD(T)": "On restricted Hartree–Fock orbitals, in x2c-TZVPPall, plus MP2's change on going to x2c-QZVPPall with added diffuse functions. Hf to Hg instead have cc-pwCVTZ-PP and cc-pwCVQZ-PP, with core potentials. The valence is correlated, with any shells just under it, and the rest is frozen. It isn't extrapolated to a complete basis.", "thermal_terms": "An ideal gas at 1 bar, of rigid rotors with PBE0-D3(BJ)'s unscaled harmonic vibrations. The entropy of modes under about 100 cm⁻¹ is damped by Grimme's formula. Only one conformer counts, so entropies and free energies of floppy molecules are rough. All the methods share these terms, and the spin–orbit shift.", "charges_and_bond_orders": "Intrinsic charges and spin populations come from the DFT code's own form of intrinsic atomic orbitals, and bond orders are Wiberg–Mayer indices in similar orbitals.", "spin_orbit_coupling": "Only degenerate radicals' first-order lowering is counted, from their PBE0 orbitals, or for a free atom from the DFT code's built-in PBE atom."}, "check_against_measurements": "This reaction counts as unchecked, as the check had too few cases like it. On 30 measured exchange enthalpies (nearly all the mean, per ligand, of replacing all of a centre's halides, methyls or hydrides with HF or water), ωB97M-V is off by a mean of 5 kJ/mol (11%), and passes the marks that were set beforehand.", "check_of_the_search": "Of 139 random reactions that were searched again, with 2.5 times the effort and other random starts, 0 of 263 species and 2 of 32 saddles came out over 4 kJ/mol lower. The largest fall in a barrier was 41 kJ/mol (13%). The reaction enthalpies moved by a mean of 0.1 kJ/mol (0.04%). That leaves out 1 whose repeat hadn't ended.", "products_less_reactants": {"enthalpy_at_298_K_kJ_per_mol": {"ωB97M-V": -115.9, "PBE0-D3(BJ)": -92.0, "r²SCAN-D4": -108.4, "ωB97M(2)": -115.5, "CCSD(T)": -112.5}, "agreement": "The 5 values agree on its sign. They span 24 kJ/mol, or 21% of ωB97M-V's.", "its_parts_kJ_per_mol": {"ωB97M-V electronic energy": -112.1, "spin–orbit shift": 0.0, "PBE0-D3(BJ) zero-point energy": -0.6, "heating to 298 K": -3.2}, "PBE0-D3(BJ)_entropy_at_298_K_J_per_mol_K": -1, "ωB97M-V_Gibbs_energy_at_1_bar_kJ_per_mol": {"298 K": -116, "500 K": -115, "700 K": -115}, "D3(BJ)_dispersion's_part_of_PBE0's_value_kJ_per_mol": 5.9}, "barrier": {"path": "One step, in the reactant's spin, in which one molecule of the co-reactant binds to the centre, and passes a hydrogen to the leaving ligand's donor atom. No other mechanism was searched, and one may be faster. Any complex of the two reactants isn't calculated here. Where a Lewis acid meets a base such as NH3 or H2O, the barrier from their complex can be higher by 100 kJ/mol or more.", "search": "It's the lowest found in 16 tries with the learned potential OrbMol-v2, refined in PBE0-D3(BJ). Only the potential's own saddle, which lies close by, was followed downhill to both sides.", "check_against_measurements": "This kind of step is unchecked, as the check had no such case. A check on 9 measured activation energies (of β-hydride elimination from alkyls of B, Al and Ga, and of the decay of SiH4, Si2H6 and GeH4) missed its marks, as only 5 gave a saddle in PBE0. With ωB97M-V added for such saddles, 9 of the same cases give one, and ωB97M-V is off by a mean of 10 kJ/mol (6.3%), and most on Si2H6, whose saddle lies under its products. Its changes between like molecules are 83% off, and too few are clear for a verdict.", "from_the_separate_reactants_to_the_saddle_without_tunnelling": {"enthalpy_at_298_K_kJ_per_mol": {"ωB97M-V": 143.1, "PBE0-D3(BJ)": 140.0, "r²SCAN-D4": 127.5, "ωB97M(2)": 151.7, "CCSD(T)": 159.8}, "agreement": "The 5 values agree on its sign. They span 32 kJ/mol, or 23% of ωB97M-V's.", "its_parts_kJ_per_mol": {"ωB97M-V electronic energy": 151.5, "spin–orbit shift": 0.0, "PBE0-D3(BJ) zero-point energy": -3.0, "heating to 298 K": -5.4}, "PBE0-D3(BJ)_entropy_at_298_K_J_per_mol_K": -136, "ωB97M-V_Gibbs_energy_at_1_bar_kJ_per_mol": {"298 K": 184, "500 K": 212, "700 K": 240}, "D3(BJ)_dispersion's_part_of_PBE0's_value_kJ_per_mol": -5.0}, "saddle_in_PBE0-D3(BJ)": {"imaginary_wavenumber_cm⁻¹": 1167, "breaking": [{"bond": "F–H", "length_Å": 1.221, "order": 0.28}, {"bond": "Si–Si", "length_Å": 2.568, "order": 0.5}], "forming": [{"bond": "Si–H", "length_Å": 1.798, "order": 0.38}, {"bond": "Si–F", "length_Å": 1.995, "order": 0.23}], "moving_hydrogen's_intrinsic_charge_e": 0.23, "centre's_intrinsic_charge_e": 0.52, "atoms_Å": "Si 0.000 0.000 0.000; H -1.135 -0.084 0.944; H 0.024 -1.388 -0.600; Si 2.182 0.334 0.756; H 2.231 1.392 1.793; H 2.718 -0.939 1.307; H 3.020 0.740 -0.403; Si -0.484 0.201 -2.514; H -1.639 -0.723 -2.576; H 0.769 -0.454 -2.955; H -0.751 1.381 -3.386; F -0.282 1.973 -0.084; H -0.387 1.325 -1.113"}}, "rates": {"method": "Transition-state theory for this one path, with no tunnelling or recrossing, for a free precursor molecule in 100 Pa of the co-reactant. It's capped where the step or its reverse would outrun the collisions of hard spheres 5 Å across. Where the two bind by over about 90 kJ/mol, most of the precursor can be held as their complex, and reacts more slowly than this. It's the forward rate alone, in the high-pressure limit, so a small molecule at a reactor's pressure can be far slower, and a surface far faster. The rates aren't checked against measurements, and an error of 10 kJ/mol changes one 8-fold at 300 °C. The methods share their entropies, whose error can be tenfold too, and isn't in the spread.", "200 °C": {"log10_of_the_rate_per_s": {"ωB97M-V": -13.0, "PBE0-D3(BJ)": -12.6, "r²SCAN-D4": -11.3, "ωB97M(2)": -13.9, "CCSD(T)": -14.8}, "spread_across_methods_in_powers_of_ten": 3.6, "in_ωB97M-V": {"set_by": "the saddle", "ΔH_kJ_per_mol": 142, "log10_of_the_prefactor_of_exp(−ΔH/RT)_per_s": 2.7}}, "300 °C": {"log10_of_the_rate_per_s": {"ωB97M-V": -10.2, "PBE0-D3(BJ)": -9.9, "r²SCAN-D4": -8.7, "ωB97M(2)": -10.9, "CCSD(T)": -11.7}, "spread_across_methods_in_powers_of_ten": 2.9, "in_ωB97M-V": {"set_by": "the saddle", "ΔH_kJ_per_mol": 142, "log10_of_the_prefactor_of_exp(−ΔH/RT)_per_s": 2.8}}, "400 °C": {"log10_of_the_rate_per_s": {"ωB97M-V": -8.2, "PBE0-D3(BJ)": -7.9, "r²SCAN-D4": -7.0, "ωB97M(2)": -8.8, "CCSD(T)": -9.5}, "spread_across_methods_in_powers_of_ten": 2.5, "in_ωB97M-V": {"set_by": "the saddle", "ΔH_kJ_per_mol": 143, "log10_of_the_prefactor_of_exp(−ΔH/RT)_per_s": 2.9}}}, "species": [{"species": "Si3H8", "name": "trisilane", "formula": "H8Si3", "spin": "singlet", "starts_relaxed": {"by the learned potential": 16, "by DFT, until clearly higher": 1}, "in_PBE0-D3(BJ)": {"bonds_to_the_centre": [{"ligand": "H", "count": 2, "distances_Å": {"Si–H": 1.489}, "bond_order": 0.97, "relaxed_force_constant_N_per_m": 275, "ligand's_intrinsic_charge_e": -0.09}, {"ligand": "SiH3", "count": 2, "distances_Å": {"Si–Si": 2.338}, "bond_order": 1.0, "relaxed_force_constant_N_per_m": 167, "ligand's_intrinsic_charge_e": 0.01}], "angles_degrees": {"H–Si–H": [108], "H–Si–Si": [110], "Si–Si–Si": [110]}, "centre's_charge_e": {"intrinsic": 0.15}, "dipole_moment_D": 0.09, "highest_filled_level_eV": -8.02, "orbital_gap_eV": 7.62, "zero_point_energy_kJ_per_mol": 173.0, "entropy_at_298_K_J_per_mol_K": 343, "strongest_harmonic_infrared_bands_[cm⁻¹,km/mol]": [[705, 263], [865, 288], [878, 174], [941, 164], [2220, 412]], "atoms_Å": "Si 0.000 0.000 0.000; H -1.119 0.179 0.966; H 0.279 -1.458 -0.119; Si 1.903 1.103 0.793; H 1.623 2.557 0.923; H 2.318 0.576 2.120; H 3.026 0.922 -0.165; Si -0.622 0.854 -2.085; H -1.834 0.170 -2.609; H 0.488 0.667 -3.057; H -0.907 2.308 -1.968"}}, {"species": "HF", "name": "hydrogen fluoride", "formula": "HF", "smiles": "F", "spin": "singlet"}, {"species": "SiH2(SiH3)F", "name": "fluoro(silyl)silane", "formula": "H5FSi2", "spin": "singlet", "starts_relaxed": {"by the learned potential": 16, "by DFT, until clearly higher": 3}, "in_PBE0-D3(BJ)": {"bonds_to_the_centre": [{"ligand": "H", "count": 2, "distances_Å": {"Si–H": 1.485}, "bond_order": 0.93, "relaxed_force_constant_N_per_m": 281, "ligand's_intrinsic_charge_e": -0.14}, {"ligand": "SiH3", "count": 1, "distances_Å": {"Si–Si": 2.342}, "bond_order": 0.97, "relaxed_force_constant_N_per_m": 169, "ligand's_intrinsic_charge_e": -0.02}, {"ligand": "F", "count": 1, "distances_Å": {"Si–F": 1.608}, "bond_order": 0.65, "relaxed_force_constant_N_per_m": 494, "ligand's_intrinsic_charge_e": -0.56}], "angles_degrees": {"F–Si–H": [108], "F–Si–Si": [110], "H–Si–H": [109], "H–Si–Si": [111]}, "centre's_charge_e": {"intrinsic": 0.86}, "dipole_moment_D": 1.29, "highest_filled_level_eV": -8.41, "orbital_gap_eV": 7.62, "zero_point_energy_kJ_per_mol": 115.9, "entropy_at_298_K_J_per_mol_K": 310, "strongest_harmonic_infrared_bands_[cm⁻¹,km/mol]": [[834, 442], [935, 79], [952, 92], [2220, 160], [2230, 171]], "atoms_Å": "Si 0.000 0.000 0.000; H 0.358 -1.122 -0.905; H -0.987 0.874 -0.684; Si -0.828 -0.783 2.045; H -2.057 -1.578 1.774; H 0.171 -1.652 2.719; H -1.174 0.352 2.939; F 1.330 0.869 0.248"}}, {"species": "SiH4", "name": "silane", "formula": "H4Si", "smiles": "[SiH4]", "spin": "singlet"}], "run_times": ["search over shapes, conformers and spins, with the learned potential OrbMol-v2, 4 runs (2 to 11 atoms): 10 to 20 s each on 4 vCPUs (AMD EPYC).", "PBE0-D3(BJ) relaxations and vibrations, in the DFT code, 4 runs (2 to 11 atoms): 4 to 45 s each on 4 vCPUs (AMD EPYC).", "single points in four functionals, with PBE0's charges and bond orders, in the DFT code, 5 runs (2 to 13 atoms): 9 to 70 s each on 4 vCPUs (AMD EPYC).", "CCSD(T) in a triple-zeta basis, and MP2 in a quadruple-zeta one, in the DFT code, 2 runs (8 to 11 atoms): 7 to 22 s each on 8 vCPUs (AMD EPYC).", "CCSD(T) in a triple-zeta basis, and MP2 in a quadruple-zeta one, in the DFT code, 2 runs (2 to 5 atoms): 3 to 5 s each on 4 vCPUs (AMD EPYC).", "search for the saddle point, with the learned potential OrbMol-v2 (13 atoms): 139 s on 4 vCPUs (AMD EPYC).", "PBE0-D3(BJ) saddle search and vibrations, in the DFT code (13 atoms): 94 s on 4 vCPUs (AMD EPYC).", "CCSD(T) in a triple-zeta basis, and MP2 in a quadruple-zeta one, in the DFT code (13 atoms): 30 s on 16 vCPUs (AMD EPYC)."]}